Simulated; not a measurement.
{"material": "amorphous Ti₀.₉Er₀.₁O₁.₉₅ on Si", "family": "amorphous insulators on silicon, germanium and other cubic channels", "design": {"channel": "Si", "host": "Ti", "guest": "Er", "share": 0.1, "nitrogen": 0}, "what": "one periodic stack of amorphous Ti₀.₉Er₀.₁O₁.₉₅ and Si(001), with two interfaces", "formula": "Er4Ti35O92Si88", "method": "A stack is periodic, with two abrupt interfaces on Si(001), and has no native oxide, interlayer, hydrogen or fixed charge. The insulator has just enough extra anions to take the electrons of the faces' cut bonds. The insulator was melted and quenched between the faces by the learned potential PET-MAD, with every mass set to 25 u, under restraints that keep the channel whole, its back bonds free of anions, the anions apart and the film unpolarised. Then r²SCAN relaxed it for up to about eight steps at one k-point, with the channel's inner planes held, and lined up the two sides by the potentials at their atoms. The insulator's edges are medians over 6 cells of the glass alone, which PET-MAD quenched and r²SCAN relaxed. They are from PBE0 with 1/ε∞ of exact exchange, in one snapshot of PET-MAD's zero-point and 300 K vibrations. The channel's edges are HSE06's at r²SCAN's lattice, with the valence edge raised as spin–orbit coupling raises r²SCAN's. The code is our DFT code, but for the channel's lattice and spin–orbit shift and the glass's ε∞, which are VASP's.", "check_against_measurements": {"summary": "This method failed its check, against internal photoemission from one group on 12 channels and photoemission from seven groups on silicon. Between channels, a change in the insulator's conduction edge over the channel's valence edge was 0.68 eV off (root mean square), where 0.5 was allowed and predicting no change gives 0.70. A change of insulator was 0.69 eV off for electrons, against 0.64, and 0.87 for holes, against 0.92. Without silica, both were about twice as far off as predicting no change. Against internal photoemission, the conduction edges of insulators other than silica lay 0.5 eV too low on silicon, on average, and 0.5 eV too high on germanium. Barriers for holes were 0.7 eV too high on average, and Al₂O₃'s and HfO₂'s on silicon 0.9 to 2.3 eV too high. Nine of the alloy channels weren't compared, SiGe among them. The channel's gap, which the barrier for electrons subtracts, is unchecked, as are the density, the permittivity and the bonds.", "properties": {}}, "known_limit": "Where our DFT code holds a lanthanide's 4f shell in the core, it uses pslibrary's PAW files with an added f projector. That projector was set by agreement with VASP, so a repeat in VASP isn't wholly independent.", "caveats": ["The potential feels no long-range field, and it sets where the ions near the interface end up, and so the interface's dipole. Melting eight pairs again in r²SCAN moved their mean barriers by up to 0.7 eV, and the standard errors leave that out.", "A stack has a gap if r²SCAN gives it over 0.3 eV at its one k-point. The others are averaged in, and the mean is unsound if they are the majority.", "The learned potential treated Er as Y. DFT has Er with its 4f shell in the core, so the edges leave out any 4f levels.", "By our own rule, a cell is partly crystallised if its cations' strongest Bragg peak is over half a perfect crystal's. Glassy ones have 0.15 to 0.4 of it, and some lie between.", "The hybrid's gaps of these glasses can miss those of real films by about 2 eV either way. Silica's is 9.9 eV against a measured 8.9 (Afanas'ev and Stesmans, 2000)."], "against_photoemission": "This very pair wasn't compared. In the check's TiO₂ on Si, the barrier for holes is 1.13 eV above one group's measured value. This design may miss by another amount.", "this_stack": {"electron_barrier_ev": 0.366, "hole_barrier_ev": 3.387, "r2scan_gap_at_one_k_point_ev": 0.514}, "mean_of_all_stacks": {"electron_barrier_ev": 0.252, "hole_barrier_ev": 3.5, "percent_with_a_gap": 50.0}, "partly_crystallised": false, "strongest_bragg_peak_of_the_cations": 0.229, "mean_atom_of_the_channel_faces": {"bonds_to_insulator_anions": 2.0, "bonds_to_insulator_cations": 0.0, "bonds_along_the_face": 0.0, "share_with_under_four_bonds": 0.0}, "largest_force_left_ev_angstrom": 0.079, "quench_ps": 13.8, "structure_from_learned_potential": {"lattice_angstrom": [[10.88, 0.0, 0.0], [0.0, 10.88, 0.0], [0.0, 0.0, 30.968]], "sites_fractional": [["Si", 0.0249, 0.0217, 0.4365], ["Si", 0.24, 0.2182, 0.4426], ["Si", 0.0225, 0.536, 0.4389], ["Si", 0.241, 0.7308, 0.4388], ["Si", 0.5274, 0.0173, 0.4423], ["Si", 0.7307, 0.2288, 0.4397], ["Si", 0.52, 0.5294, 0.4345], ["Si", 0.7398, 0.7302, 0.4387], ["Si", 0.1297, 0.3741, 0.4016], ["Si", 0.3805, 0.1186, 0.3967], ["Si", 0.1325, 0.8757, 0.3955], ["Si", 0.3754, 0.6282, 0.3919], ["Si", 0.6262, 0.3746, 0.3962], ["Si", 0.8778, 0.1289, 0.3955], ["Si", 0.6336, 0.879, 0.3973], ["Si", 0.88, 0.629, 0.3926], ["Si", 0.0032, 0.2565, 0.3532], ["Si", 0.2544, 0.9999, 0.3513], ["Si", 0.0037, 0.756, 0.3507], ["Si", 0.2487, 0.4965, 0.3524], ["Si", 0.4994, 0.2507, 0.3523], ["Si", 0.7543, 0.002, 0.3517], ["Si", 0.5042, 0.7566, 0.3517], ["Si", 0.7518, 0.4985, 0.3515], ["Si", 0.125, 0.125, 0.3074], ["Si", 0.375, 0.375, 0.3074], ["Si", 0.125, 0.625, 0.3074], ["Si", 0.375, 0.875, 0.3074], ["Si", 0.625, 0.125, 0.3074], ["Si", 0.875, 0.375, 0.3074], ["Si", 0.625, 0.625, 0.3074], ["Si", 0.875, 0.875, 0.3074], ["Si", 0.0, 0.0, 0.2635], ["Si", 0.25, 0.25, 0.2635], ["Si", 0.0, 0.5, 0.2635], ["Si", 0.25, 0.75, 0.2635], ["Si", 0.5, 0.0, 0.2635], ["Si", 0.75, 0.25, 0.2635], ["Si", 0.5, 0.5, 0.2635], ["Si", 0.75, 0.75, 0.2635], ["Si", 0.125, 0.375, 0.2196], ["Si", 0.375, 0.125, 0.2196], ["Si", 0.125, 0.875, 0.2196], ["Si", 0.375, 0.625, 0.2196], ["Si", 0.625, 0.375, 0.2196], ["Si", 0.875, 0.125, 0.2196], ["Si", 0.625, 0.875, 0.2196], ["Si", 0.875, 0.625, 0.2196], ["Si", 0.0, 0.25, 0.1757], ["Si", 0.25, 0.0, 0.1757], ["Si", 0.0, 0.75, 0.1757], ["Si", 0.25, 0.5, 0.1757], ["Si", 0.5, 0.25, 0.1757], ["Si", 0.75, 0.0, 0.1757], ["Si", 0.5, 0.75, 0.1757], ["Si", 0.75, 0.5, 0.1757], ["Si", 0.125, 0.125, 0.1317], ["Si", 0.375, 0.375, 0.1317], ["Si", 0.125, 0.625, 0.1317], ["Si", 0.375, 0.875, 0.1317], ["Si", 0.625, 0.125, 0.1317], ["Si", 0.875, 0.375, 0.1317], ["Si", 0.625, 0.625, 0.1317], ["Si", 0.875, 0.875, 0.1317], ["Si", 0.9927, 0.0002, 0.0862], ["Si", 0.2515, 0.2515, 0.0877], ["Si", 0.9982, 0.4977, 0.0881], ["Si", 0.2466, 0.7548, 0.0864], ["Si", 0.497, 0.9992, 0.0876], ["Si", 0.7484, 0.2504, 0.0856], ["Si", 0.4965, 0.4983, 0.0864], ["Si", 0.7517, 0.7499, 0.0875], ["Si", 0.1245, 0.3751, 0.0443], ["Si", 0.3693, 0.1214, 0.0433], ["Si", 0.1119, 0.8722, 0.0411], ["Si", 0.3699, 0.6262, 0.0429], ["Si", 0.6159, 0.3682, 0.0409], ["Si", 0.8646, 0.119, 0.0395], ["Si", 0.6242, 0.8749, 0.0445], ["Si", 0.8672, 0.6136, 0.0438], ["Si", 0.0147, 0.2327, 0.0019], ["Si", 0.2152, 0.025, 0.0006], ["Si", 0.0044, 0.7181, 0.999], ["Si", 0.2218, 0.5244, 0.9997], ["Si", 0.5092, 0.2213, 0.9965], ["Si", 0.7144, 0.0105, 0.9931], ["Si", 0.52, 0.7304, 0.002], ["Si", 0.7194, 0.514, 0.9978], ["O", 0.03, 0.4787, 0.8083], ["O", 0.6103, 0.1159, 0.9822], ["Ti", 0.796, 0.7898, 0.9197], ["O", 0.1294, 0.249, 0.8111], ["Ti", 0.8734, 0.727, 0.6132], ["Ti", 0.1226, 0.1775, 0.868], ["O", 0.6963, 0.0099, 0.8477], ["O", 0.44, 0.2779, 0.9552], ["O", 0.2649, 0.3569, 0.7586], ["O", 0.5975, 0.3153, 0.6309], ["Ti", 0.47, 0.4139, 0.6258], ["Ti", 0.1902, 0.4292, 0.8108], ["O", 0.715, 0.7109, 0.6015], ["Ti", 0.6313, 0.5297, 0.8755], ["Ti", 0.3704, 0.9509, 0.74], ["O", 0.2581, 0.4765, 0.8629], ["Ti", 0.56, 0.6992, 0.7891], ["O", 0.7488, 0.9358, 0.949], ["O", 0.5278, 0.8017, 0.8332], ["Ti", 0.7374, 0.7337, 0.7218], ["O", 0.501, 0.4505, 0.8967], ["O", 0.9409, 0.5252, 0.4836], ["Ti", 0.1688, 0.0377, 0.5754], ["O", 0.8057, 0.494, 0.7851], ["O", 0.7298, 0.7463, 0.781], ["O", 0.7803, 0.443, 0.8646], ["O", 0.8444, 0.3462, 0.6676], ["O", 0.6279, 0.1253, 0.4534], ["O", 0.4754, 0.6834, 0.5401], ["Ti", 0.4045, 0.8505, 0.5253], ["Ti", 0.898, 0.8952, 0.5273], ["O", 0.8758, 0.8125, 0.8721], ["O", 0.1953, 0.2049, 0.5658], ["O", 0.4526, 0.719, 0.6449], ["O", 0.5863, 0.6503, 0.7273], ["O", 0.9292, 0.7522, 0.9553], ["O", 0.8847, 0.8839, 0.6327], ["Ti", 0.2197, 0.722, 0.7593], ["Er", 0.9209, 0.6744, 0.8115], ["O", 0.2417, 0.2585, 0.8986], ["O", 0.5025, 0.8808, 0.5798], ["O", 0.4825, 0.0052, 0.7825], ["Ti", 0.4247, 0.6559, 0.6975], ["O", 0.199, 0.0428, 0.8558], ["Ti", 0.1845, 0.2389, 0.6388], ["O", 0.8638, 0.4683, 0.5657], ["O", 0.0299, 0.0891, 0.7408], ["O", 0.9768, 0.0706, 0.8808], ["O", 0.2796, 0.4744, 0.9551], ["O", 0.9588, 0.9542, 0.4768], ["O", 0.3095, 0.1292, 0.7398], ["O", 0.4739, 0.7997, 0.9586], ["O", 0.4328, 0.1381, 0.5719], ["O", 0.8001, 0.7508, 0.4876], ["O", 0.9197, 0.324, 0.7452], ["Ti", 0.7476, 0.3461, 0.5364], ["Ti", 0.3524, 0.375, 0.9162], ["Ti", 0.3514, 0.2512, 0.5451], ["O", 0.9584, 0.3035, 0.9609], ["O", 0.2336, 0.7937, 0.8174], ["O", 0.1153, 0.1296, 0.9856], ["Ti", 0.7969, 0.963, 0.6777], ["O", 0.2715, 0.7714, 0.8986], ["Er", 0.0799, 0.8889, 0.8682], ["O", 0.7639, 0.4626, 0.9513], ["O", 0.9492, 0.5882, 0.6338], ["O", 0.5863, 0.3324, 0.538], ["O", 0.316, 0.2486, 0.4863], ["O", 0.0706, 0.6745, 0.8606], ["O", 0.9828, 0.9013, 0.8056], ["Ti", 0.5452, 0.7211, 0.5962], ["O", 0.7789, 0.9775, 0.5493], ["O", 0.2635, 0.6459, 0.7066], ["Ti", 0.6775, 0.2299, 0.6769], ["O", 0.6249, 0.6346, 0.4434], ["O", 0.413, 0.9461, 0.6868], ["O", 0.79, 0.2878, 0.4834], ["O", 0.205, 0.0659, 0.631], ["Er", 0.494, 0.0339, 0.6295], ["O", 0.1159, 0.624, 0.9857], ["Ti", 0.1734, 0.2065, 0.7529], ["O", 0.9444, 0.1188, 0.6463], ["Ti", 0.5379, 0.9663, 0.8361], ["O", 0.6232, 0.6278, 0.9879], ["O", 0.3829, 0.4091, 0.5677], ["O", 0.7065, 0.0723, 0.6324], ["Ti", 0.026, 0.9065, 0.7521], ["O", 0.9754, 0.3261, 0.8739], ["O", 0.1997, 0.8981, 0.7409], ["Ti", 0.8537, 0.3476, 0.9169], ["O", 0.3096, 0.7783, 0.4816], ["O", 0.0481, 0.7228, 0.7573], ["O", 0.6936, 0.5246, 0.5182], ["O", 0.6725, 0.8578, 0.6834], ["O", 0.5679, 0.5623, 0.8205], ["O", 0.252, 0.5806, 0.7931], ["Ti", 0.8436, 0.599, 0.5228], ["O", 0.1195, 0.2542, 0.6943], ["Ti", 0.9457, 0.198, 0.7033], ["Ti", 0.798, 0.4383, 0.73], ["O", 0.483, 0.9534, 0.4872], ["O", 0.2684, 0.9718, 0.9556], ["O", 0.128, 0.1207, 0.454], ["O", 0.9273, 0.7333, 0.5556], ["O", 0.1333, 0.6312, 0.4515], ["O", 0.6847, 0.6728, 0.9002], ["O", 0.8785, 0.8715, 0.7205], ["O", 0.4596, 0.4893, 0.4803], ["O", 0.2693, 0.9286, 0.5494], ["Ti", 0.8188, 0.1135, 0.8631], ["O", 0.0752, 0.3589, 0.6177], ["O", 0.5519, 0.5383, 0.5968], ["O", 0.0038, 0.9992, 0.5645], ["O", 0.8309, 0.2142, 0.8166], ["O", 0.4486, 0.9876, 0.8856], ["O", 0.7897, 0.1197, 0.709], ["Ti", 0.5164, 0.5004, 0.5359], ["O", 0.4103, 0.7676, 0.7529], ["O", 0.5364, 0.1582, 0.6896], ["O", 0.7636, 0.2131, 0.9069], ["O", 0.6498, 0.3505, 0.7214], ["O", 0.4477, 0.4836, 0.6809], ["O", 0.8175, 0.5969, 0.7058], ["Er", 0.4306, 0.3083, 0.7203], ["Ti", 0.9281, 0.4268, 0.6212], ["Ti", 0.373, 0.8842, 0.9223], ["O", 0.339, 0.2915, 0.6483], ["Ti", 0.2311, 0.6601, 0.8537], ["O", 0.8277, 0.2327, 0.5744], ["Ti", 0.8929, 0.3698, 0.8206], ["Ti", 0.8535, 0.0835, 0.5963]]}, "structure_after_r2scan": {"lattice_angstrom": [[10.88, 0.0, 0.0], [0.0, 10.88, 0.0], [0.0, 0.0, 30.968]], "sites_fractional": [["Si", 0.0295, 0.0242, 0.4376], ["Si", 0.2457, 0.2171, 0.4457], ["Si", 0.0224, 0.538, 0.439], ["Si", 0.2377, 0.7336, 0.4388], ["Si", 0.5287, 0.0208, 0.4406], ["Si", 0.7299, 0.2307, 0.44], ["Si", 0.5142, 0.5266, 0.4331], ["Si", 0.7329, 0.7254, 0.4363], ["Si", 0.132, 0.3737, 0.4042], ["Si", 0.3794, 0.1208, 0.3968], ["Si", 0.1313, 0.8779, 0.3956], ["Si", 0.3713, 0.6296, 0.3919], ["Si", 0.625, 0.374, 0.3961], ["Si", 0.8794, 0.1299, 0.3971], ["Si", 0.6325, 0.8798, 0.3967], ["Si", 0.879, 0.6273, 0.3922], ["Si", 0.005, 0.2569, 0.3539], ["Si", 0.2543, 0.0006, 0.351], ["Si", 0.0031, 0.7558, 0.3506], ["Si", 0.2468, 0.4958, 0.3525], ["Si", 0.4993, 0.2502, 0.3518], ["Si", 0.7557, 0.0031, 0.3519], ["Si", 0.5032, 0.7561, 0.3514], ["Si", 0.7511, 0.4977, 0.3511], ["Si", 0.125, 0.125, 0.3074], ["Si", 0.375, 0.375, 0.3074], ["Si", 0.125, 0.625, 0.3074], ["Si", 0.375, 0.875, 0.3074], ["Si", 0.625, 0.125, 0.3074], ["Si", 0.875, 0.375, 0.3074], ["Si", 0.625, 0.625, 0.3074], ["Si", 0.875, 0.875, 0.3074], ["Si", 0.0, 0.0, 0.2635], ["Si", 0.25, 0.25, 0.2635], ["Si", 0.0, 0.5, 0.2635], ["Si", 0.25, 0.75, 0.2635], ["Si", 0.5, 0.0, 0.2635], ["Si", 0.75, 0.25, 0.2635], ["Si", 0.5, 0.5, 0.2635], ["Si", 0.75, 0.75, 0.2635], ["Si", 0.125, 0.375, 0.2196], ["Si", 0.375, 0.125, 0.2196], ["Si", 0.125, 0.875, 0.2196], ["Si", 0.375, 0.625, 0.2196], ["Si", 0.625, 0.375, 0.2196], ["Si", 0.875, 0.125, 0.2196], ["Si", 0.625, 0.875, 0.2196], ["Si", 0.875, 0.625, 0.2196], ["Si", 0.0, 0.25, 0.1757], ["Si", 0.25, 0.0, 0.1757], ["Si", 0.0, 0.75, 0.1757], ["Si", 0.25, 0.5, 0.1757], ["Si", 0.5, 0.25, 0.1757], ["Si", 0.75, 0.0, 0.1757], ["Si", 0.5, 0.75, 0.1757], ["Si", 0.75, 0.5, 0.1757], ["Si", 0.125, 0.125, 0.1317], ["Si", 0.375, 0.375, 0.1317], ["Si", 0.125, 0.625, 0.1317], ["Si", 0.375, 0.875, 0.1317], ["Si", 0.625, 0.125, 0.1317], ["Si", 0.875, 0.375, 0.1317], ["Si", 0.625, 0.625, 0.1317], ["Si", 0.875, 0.875, 0.1317], ["Si", 0.9938, 0.9998, 0.0864], ["Si", 0.2521, 0.2513, 0.0881], ["Si", 0.9991, 0.4977, 0.0883], ["Si", 0.2476, 0.7537, 0.087], ["Si", 0.498, 0.999, 0.0879], ["Si", 0.7495, 0.2496, 0.086], ["Si", 0.4977, 0.4978, 0.0868], ["Si", 0.7521, 0.7499, 0.0879], ["Si", 0.1262, 0.3754, 0.0445], ["Si", 0.3717, 0.1225, 0.0438], ["Si", 0.1145, 0.8718, 0.0418], ["Si", 0.3718, 0.6263, 0.0436], ["Si", 0.6191, 0.3694, 0.0413], ["Si", 0.8666, 0.1196, 0.0397], ["Si", 0.6255, 0.8752, 0.0448], ["Si", 0.8699, 0.6162, 0.0443], ["Si", 0.0182, 0.2322, 0.0028], ["Si", 0.2185, 0.0243, 0.0025], ["Si", 0.0085, 0.7192, 0.9999], ["Si", 0.2247, 0.5246, 0.0009], ["Si", 0.5134, 0.2219, 0.998], ["Si", 0.7174, 0.0111, 0.9947], ["Si", 0.5221, 0.7301, 0.003], ["Si", 0.7236, 0.5163, 0.9992], ["O", 0.0347, 0.4866, 0.8072], ["O", 0.6131, 0.1159, 0.9832], ["Ti", 0.8034, 0.7945, 0.9203], ["O", 0.1446, 0.2561, 0.8099], ["Ti", 0.8843, 0.7284, 0.6103], ["Ti", 0.1317, 0.1835, 0.8668], ["O", 0.7025, 0.0241, 0.8496], ["O", 0.4469, 0.2796, 0.9556], ["O", 0.2719, 0.3683, 0.7558], ["O", 0.6036, 0.3377, 0.6331], ["Ti", 0.4759, 0.4349, 0.6266], ["Ti", 0.1947, 0.4371, 0.809], ["O", 0.7247, 0.7211, 0.5979], ["Ti", 0.6365, 0.5378, 0.875], ["Ti", 0.3782, 0.9639, 0.7421], ["O", 0.2592, 0.4852, 0.861], ["Ti", 0.5714, 0.7155, 0.7891], ["O", 0.7544, 0.9378, 0.9502], ["O", 0.545, 0.815, 0.8342], ["Ti", 0.7455, 0.7509, 0.7197], ["O", 0.5054, 0.4566, 0.8956], ["O", 0.9389, 0.527, 0.4839], ["Ti", 0.1911, 0.0614, 0.5763], ["O", 0.811, 0.509, 0.7841], ["O", 0.7423, 0.7606, 0.7796], ["O", 0.7841, 0.4512, 0.8645], ["O", 0.8489, 0.3537, 0.6676], ["O", 0.6277, 0.1279, 0.4547], ["O", 0.4741, 0.6892, 0.5386], ["Ti", 0.4048, 0.8571, 0.5233], ["Ti", 0.9274, 0.9154, 0.5331], ["O", 0.8811, 0.8191, 0.8719], ["O", 0.2232, 0.2243, 0.5689], ["O", 0.468, 0.7386, 0.6428], ["O", 0.5932, 0.6763, 0.7262], ["O", 0.9367, 0.7564, 0.9554], ["O", 0.9021, 0.8817, 0.6313], ["Ti", 0.2276, 0.7345, 0.76], ["Er", 0.9265, 0.6873, 0.8098], ["O", 0.2482, 0.2655, 0.8978], ["O", 0.5168, 0.8878, 0.5763], ["O", 0.4836, 0.0193, 0.7859], ["Ti", 0.4329, 0.6798, 0.6962], ["O", 0.2061, 0.0465, 0.8569], ["Ti", 0.1948, 0.2586, 0.6365], ["O", 0.8529, 0.483, 0.5657], ["O", 0.0367, 0.1028, 0.7415], ["O", 0.9836, 0.0776, 0.8788], ["O", 0.2854, 0.4761, 0.9559], ["O", 0.9675, 0.9515, 0.4787], ["O", 0.3207, 0.1421, 0.7371], ["O", 0.4749, 0.7979, 0.9589], ["O", 0.4442, 0.1407, 0.5809], ["O", 0.7887, 0.7429, 0.4858], ["O", 0.9215, 0.3362, 0.745], ["Ti", 0.7383, 0.3567, 0.5356], ["Ti", 0.3615, 0.3774, 0.9178], ["Ti", 0.3945, 0.2559, 0.5455], ["O", 0.967, 0.3016, 0.9601], ["O", 0.236, 0.804, 0.8178], ["O", 0.1191, 0.1288, 0.987], ["Ti", 0.8191, 0.9763, 0.6749], ["O", 0.2731, 0.7752, 0.8982], ["Er", 0.083, 0.8951, 0.8675], ["O", 0.7733, 0.4671, 0.9526], ["O", 0.9528, 0.5889, 0.6329], ["O", 0.576, 0.3263, 0.5372], ["O", 0.328, 0.2379, 0.4897], ["O", 0.0717, 0.683, 0.8589], ["O", 0.9891, 0.9098, 0.8058], ["Ti", 0.5555, 0.7305, 0.593], ["O", 0.7971, 0.9936, 0.5513], ["O", 0.272, 0.6737, 0.7044], ["Ti", 0.6812, 0.2389, 0.6761], ["O", 0.6161, 0.6332, 0.4431], ["O", 0.4275, 0.9477, 0.6896], ["O", 0.786, 0.2909, 0.4848], ["O", 0.2042, 0.0859, 0.6334], ["Er", 0.5176, 0.0197, 0.6319], ["O", 0.1186, 0.6235, 0.9862], ["Ti", 0.1832, 0.2176, 0.7502], ["O", 0.9438, 0.1175, 0.6477], ["Ti", 0.5446, 0.9793, 0.8389], ["O", 0.6249, 0.6274, 0.9886], ["O", 0.3893, 0.4188, 0.5688], ["O", 0.714, 0.0851, 0.6309], ["Ti", 0.0344, 0.9192, 0.7525], ["O", 0.9795, 0.332, 0.8725], ["O", 0.2078, 0.9142, 0.7429], ["Ti", 0.8629, 0.355, 0.918], ["O", 0.3041, 0.7846, 0.4823], ["O", 0.0549, 0.7361, 0.757], ["O", 0.6857, 0.5234, 0.5171], ["O", 0.6875, 0.8757, 0.6793], ["O", 0.5767, 0.577, 0.8198], ["O", 0.2554, 0.5912, 0.7916], ["Ti", 0.8402, 0.6097, 0.5198], ["O", 0.1218, 0.266, 0.693], ["Ti", 0.9499, 0.2117, 0.7037], ["Ti", 0.8009, 0.4508, 0.7292], ["O", 0.4815, 0.9602, 0.4863], ["O", 0.2712, 0.9708, 0.9568], ["O", 0.1326, 0.1201, 0.4577], ["O", 0.9364, 0.7428, 0.5525], ["O", 0.1298, 0.6358, 0.4533], ["O", 0.6898, 0.6771, 0.9013], ["O", 0.8891, 0.8864, 0.7197], ["O", 0.4531, 0.488, 0.4797], ["O", 0.2805, 0.9392, 0.552], ["Ti", 0.8265, 0.1279, 0.8632], ["O", 0.0719, 0.3618, 0.6151], ["O", 0.5596, 0.55, 0.5949], ["O", 0.0216, 0.027, 0.5656], ["O", 0.8301, 0.2277, 0.8158], ["O", 0.4551, 0.9923, 0.8881], ["O", 0.7951, 0.13, 0.7085], ["Ti", 0.5105, 0.514, 0.5341], ["O", 0.4162, 0.7804, 0.7558], ["O", 0.5385, 0.1681, 0.6865], ["O", 0.7707, 0.2215, 0.908], ["O", 0.6535, 0.3585, 0.7215], ["O", 0.4572, 0.5076, 0.6818], ["O", 0.8215, 0.6105, 0.7052], ["Er", 0.4358, 0.3217, 0.7166], ["Ti", 0.9239, 0.4293, 0.6184], ["Ti", 0.3759, 0.8856, 0.9234], ["O", 0.3441, 0.3196, 0.6513], ["Ti", 0.2323, 0.6659, 0.8531], ["O", 0.8318, 0.2581, 0.5777], ["Ti", 0.8939, 0.3814, 0.8208], ["Ti", 0.8591, 0.1049, 0.5951]]}, "definitions": "The barrier for holes is the channel's valence edge less the insulator's, and that for electrons is the insulator's conduction edge less the channel's. By our own rule, the glass's valence edge passes over one filled level for every 20 anions, which in oxides usually puts it 0.2 to 0.7 eV under the highest, and with nitrogen can put it further. Its conduction edge passes over up to as many empty levels that are spread over fewer than ten atoms.", "run_times": ["r²SCAN and HSE06 on the channel's crystal in our DFT code (8 atoms): 26 s on 16 vCPUs (Intel Xeon).", "melt, quench and vibrations of the glass with PET-MAD, 6 runs (106 atoms): 1,819 to 2,659 s each on 4 vCPUs (AMD EPYC).", "r²SCAN relaxation of the glass in our DFT code, 6 runs (106 atoms): 191 to 647 s each on 16 vCPUs (AMD EPYC, Intel Xeon).", "levels of the glass in our DFT code, once with HSE06 and twice with dielectric-dependent PBE0, 6 runs (106 atoms): 309 to 798 s each on 16 vCPUs (AMD EPYC, Intel Xeon).", "melt and quench of the insulator on the channel with PET-MAD, 10 runs (219 atoms): 946 to 1,199 s each on 16 vCPUs (AMD EPYC).", "r²SCAN relaxation of the stack in our DFT code, 10 runs (219 atoms): 177 to 319 s each on 16 vCPUs (AMD EPYC, Intel Xeon)."]}